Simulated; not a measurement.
{"formula": "MnSn4Te5", "space_group": "I4", "property": "surface energy and band edges", "of": {"face": "(1 0 0)", "terminations": ["Sn, with Te at 0.15 Å beneath it as cut", "SnTe, with MnTe at 0.95 Å beneath it as cut"]}, "method": {"name": "r²SCAN+rVV10 on a slab, with HSE06 for the band edges that are marked so", "program": "dft", "known_error": "Magnets with a gap are untested, and on ten faces of other crystals ionisation energies were on average 0.8 eV too low in r²SCAN and 0.4 eV off in HSE06, and up to 1.7 and 1.1 too low."}, "notes": ["The slab was started in the crystal's magnetic order, and no other was tried at the face.", "The moments are sizes, for each element's outermost atoms, however deep those lie. Each is within a sphere whose radius is about 0.4 of its atom's shortest bond, so a change in that bond at the face changes the value by that alone.", "The cut breaks 11.3 Sn–Te (3.10 to 3.27 Å) and 1.6 Mn–Te (2.95 Å) bonds per nm², for the two new faces together.", "The slab's two sides differ, so its energy and stress are their means, and any pair of numbers is in the order of the terminations.", "The slab's atoms weren't shaken in DFT, so any distortion that orders the orbitals at the face may have been missed. In our tests with a U on six faces whose ions have a choice of orbitals, shaking lowered two surface energies, by 12 and 23%.", "The slab is bare and stoichiometric. A learned potential (PET-OMat) chose its cut and starting positions, from which r²SCAN+rVV10 relaxed it, with its middle held. A reconstruction may have been missed.", "The values leave out spin–orbit coupling.", "The remaining notes are on the crystal's structure and ground state.", "r²SCAN+rVV10 can choose the wrong magnetic order, or give one to a crystal that really has none."], "caution": "The crystal's structure or ground state is in some doubt; see the notes after the results.", "structure": {"cell": {"a": 9.836, "c": 6.28}, "sites": [["Mn", "2a", 0, 0, 0], ["Sn", "8c", 0.0987, 0.299, 0.5208], ["Te", "2a", 0, 0, 0.5327], ["Te", "8c", 0.0948, 0.2834, 0.0279]], "relaxed_in": "r²SCAN+rVV10", "starting_structure": "a calculated one from the Alexandria database", "slab": {"atoms": 100, "thickness_A": 24.6, "surface_cell": {"a": 11.67, "b": 11.67, "gamma": 114.9}}}, "values": {"mean_surface_energy_J_per_m2": 0.39, "ionisation_energy_eV": [4.28, 4.27], "electron_affinity_eV": [4.04, 4.03], "ionisation_energy_hse06_eV": [4.32, 4.31], "electron_affinity_hse06_eV": [3.91, 3.89], "mean_tensile_surface_stress_averaged_over_directions_N_per_m": -0.2, "outer_atoms_move_out_from_slab_middle_A": [{"Sn": -0.21}, {"Te": -0.03, "Sn": -0.26}], "moment_within_spheres_of_topmost_atoms_μB": [{"Mn": 4.42}, {"Mn": 4.39}], "their_moment_within_spheres_in_the_crystal_μB": [{"Mn": 4.47}, {"Mn": 4.47}]}, "ground_state": {"method": "r²SCAN+rVV10", "program": "dft", "energy_above_hull_meV_per_atom": 30, "magnetic_order": "antiferromagnetic"}, "notes_on_the_results": {"notes": ["Another cut of this face gives 0.39 J/m², as the mean of its two sides.", "Another cut of this face gives 0.43 J/m².", "The remaining notes are on the crystal's structure and ground state.", "The ground state's band edges weren't searched for again with spin–orbit coupling, so its gap with that may be too wide.", "Calculated moments can open a gap as narrow as this crystal's in one that is really a metal, as r²SCAN's do in TaSe₂, though a real gap may also be wider."]}, "run_times": {"this_property": ["The learned potential PET-OMat, first guess at the structure, which DFT may not use (20 atoms): 7 s on 4 vCPUs (AMD EPYC).", "The learned potential PET-OMat, screening and relaxations of candidate slabs, 5 runs: from 38 s (at most 96 atoms, 1 face) to 4.5 min (at most 96 atoms, 12 faces) on 16 vCPUs, summing to 10 min.", "r²SCAN+rVV10 single point, 32 runs (spin-polarised): from 36 s (20 atoms, 4×4×4 k-mesh) to 14 min (100 atoms, 9 k-points, cell with vacuum) on 16 vCPUs (Intel Xeon), summing to 2.4 h.", "r²SCAN+rVV10 single point, 2 runs (120 atoms, spin-polarised, cell with vacuum): 18 min (6 k-points) and 88 min (20 k-points) on 32 vCPUs (Intel Xeon).", "r²SCAN+rVV10 relaxation in a fixed cell, 12 runs (spin-polarised, cell with vacuum): from 87 s (40 atoms, 6 k-points, 5 steps) to 10 min (100 atoms, 4 k-points, 5 steps) on 16 vCPUs (Intel Xeon), summing to 51 min.", "r²SCAN+rVV10 single point with band energies, 8 runs (spin-polarised): from 14 s (20 atoms, 18 k-points, bands at 1 k-point) to 33 min (120 atoms, 6 k-points, bands at 14 k-points, cell with vacuum) on 16 vCPUs (Intel Xeon), summing to 2.0 h.", "HSE06 single point with band energies (20 atoms, 18 k-points, bands at 12 k-points, spin-polarised): 2.1 min on 32 vCPUs (Intel Xeon).", "PBEsol+U single point (20 atoms, 6 k-points, spin-polarised): 20 s on 4 vCPUs (AMD EPYC).", "HSE06 single point (20 atoms, 18 k-points, spin-polarised): 8.7 min on 32 vCPUs (AMD EPYC).", "HSE06 single point with band energies, 2 runs (20 atoms, 18 k-points, spin-polarised): 5.0 min (bands at 14 k-points) and 5.0 min (bands at 15 k-points) on 32 vCPUs (AMD EPYC).", "HSE06 single point, 5 runs (spin-polarised, cell with vacuum): from 14 min to 25 min (both of those: 60 atoms, 4 k-points) on 16 vCPUs (Intel Xeon), summing to 95 min.", "Together these used 180 vCPU-hours.", "These runs were for 9 cuts of its faces together."]}}